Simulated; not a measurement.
{"formula": "Na4MnN3", "space_group": "C2/c", "property": "relaxed structure and formation energy", "method": {"name": "r²SCAN", "program": "dft", "known_error": "On compounds other than oxides and halides in our tests, it missed measured formation enthalpies by 0.06 eV per atom and volumes by 1.6% on average. Its competing phases and elements may have used any of our builds. Put on one zero, their energies agreed within 0.13 meV per atom in nine of ten, but about one magnetic run in fifty ended in another state."}, "notes": ["The hull is built from a list of measured and predicted phases of these elements, in the same method. Most of those were relaxed by a learned potential and then loosely by DFT, which in a few left the potential's cell as it was.", "In our tests the cohesive energies of 22 transition metals missed by 0.4 eV per atom on average, and a compound carries its elements' errors in proportion.", "A label such as Na1 counts that element's sites, in the structure's order.", "The formation energy is relative to bcc Na, antiferromagnetic δ-Mn (lower in r²SCAN than its usual form) and N₂ molecules.", "The gap in r²SCAN is typically 20 to 30% too narrow, by our tests."], "values": {"formation_energy_eV_per_atom": -0.295, "energy_above_hull_meV_per_atom": 0, "cohesive_energy_eV_per_atom": 3.03, "band_gap_eV": 1.72, "gap_is_direct": false, "least_direct_gap_eV": 1.73, "density_g_per_cm3": 2.62, "volume_Å3_per_atom": 14.98, "magnetic_order": "none", "dimensions_of_bonding": 3, "is_polar": false, "nearest_neighbours_Å": {"Mn–N": 1.66, "Na–N": 2.34}, "neighbours": {"Na1": "4 N (3 at 2.40 to 2.54 and 1 at 3.04 Å) [NaN₄, with angles of 90 to 135°; 1 more N at 3.29 Å]", "Na2": "4 N at 2.34 to 2.52 Å [NaN₄, with angles of 69 to 127°]", "Mn": "3 N at 1.66 Å [MnN₃ trigonal plane]", "N1": "1 Mn at 1.66 Å and 6 Na (2 at 2.42, 2 at 2.50 and 2 at 3.04 Å)", "N2": "1 Mn at 1.66 Å and 5 Na at 2.34 to 2.54 Å"}, "shortest_distances_of_other_pairs_Å": {"Na–Na": 2.87, "Na–Mn": 2.9}, "lowest_mixture_of_other_formulas": [{"formula": "Na2MnN2", "space_group": "Ibam", "share_of_atoms": 0.625, "formation_energy_eV_per_atom": -0.383, "structure_is_from": "Alexandria"}, {"formula": "NaN2", "space_group": "P4/mmm", "share_of_atoms": 0.188, "formation_energy_eV_per_atom": -0.142, "structure_is_from": "OQMD"}, {"formula": "Na", "share_of_atoms": 0.188}], "energy_above_that_mixture_meV_per_atom": -29}, "structure": {"cell": {"a": 10.244, "b": 6.154, "c": 8.563, "beta": 117.35}, "sites": [["Na", "8f", 0.0907, 0.1794, 0.4621], ["Na", "8f", 0.2276, 0.3576, 0.1345], ["Mn", "4e", 0, 0.6178, 0.25], ["N", "4e", 0, 0.8873, 0.25], ["N", "8f", 0.16, 0.487, 0.3435]], "relaxed_in": "r²SCAN", "before_relaxation": {"source": "a guess, made by putting other elements into another crystal's structure, and relaxing or resizing it with learned potentials", "space_group": "Cc", "cell": {"a": 10.415, "b": 6.084, "c": 8.511, "beta": 117.8}, "sites": [["Na", "4a", 0, 0.1376, 0], ["Na", "4a", 0.0399, 0.3579, 0.7311], ["Na", "4a", 0.1784, 0.1844, 0.4002], ["Na", "4a", 0.3594, 0.1779, 0.8289], ["Mn", "4a", 0.2694, 0.3806, 0.1144], ["N", "4a", 0.11, 0.4888, 0.5255], ["N", "4a", 0.2694, 0.1075, 0.1074], ["N", "4a", 0.4284, 0.4868, 0.7081]]}}, "notes_on_the_results": {"notes": ["DFT reaches this structure both by itself and after a learned potential has taken the relaxation's first steps. No distortion of lower symmetry was looked for, except any that an order of spins or orbitals brings, so the crystal may be unstable against one.", "The crystal's relaxation began in space group Cc with 16 atoms in the primitive cell, and ended within 0.03 Å of the higher symmetry of space group C2/c.", "Through its 4 N, Na1 shares edges with 4 Na, and corners with 10 Na (Na–N–Na 83 to 164°) and 4 Mn. Through its 4 N, Na2 shares edges with 3 Na and 1 Mn, and corners with 11 Na (Na–N–Na 83 to 172°) and 2 Mn. Through its 3 N, Mn shares edges with 2 Na, and corners with 12 Na.", "No other structure of this formula was found to lie lower.", "No moments survive from a start with parallel spins.", "The band gap is indirect, from a point near k = (0.33, 0.06, 0) to a point near k = (0, 0.44, 0). The least direct gap lies at a point near k = (0.16, 0.17, 0.02). Here k is in the reciprocal axes of the conventional cell."]}, "run_times": {"relaxation_and_ground_state": ["The learned potential PET-OMat, first guess at the structure, which DFT may not use (16 atoms): 9 s on 4 vCPUs (Intel Xeon).", "r²SCAN single point, 2 runs (16 atoms, 48 k-points, spin-polarised): 24 to 26 s each on 4 vCPUs (AMD EPYC).", "r²SCAN relaxation, 2 runs (16 atoms): 12 s (189 k-points, 2 steps) and 21 s (48 k-points, 7 steps) on 16 vCPUs (AMD EPYC).", "r²SCAN relaxation (16 atoms, 30 k-points, 4 steps): 17 s on 4 vCPUs (Intel Xeon).", "r²SCAN single point with band energies (16 atoms, 48 k-points, bands at 92 k-points): 10 s on 16 vCPUs (AMD EPYC).", "r²SCAN single point with band energies (16 atoms, 48 k-points, bands at 39 k-points): 25 s on 4 vCPUs (Intel Xeon).", "Together these used 18 vCPU-minutes."]}}